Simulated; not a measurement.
{"formula": "CsN3O4", "space_group": "Pca2_1", "property": "band gap", "method": {"name": "HSE06, without phonons or spin–orbit coupling, but for the values that name the coupling", "program": "dft", "known_error": "In our tests on crystals other than halides to which it gave 4 to 6 eV, HSE06 missed 14 measured band gaps by 0.4 eV on average, nearly always too narrow, and 28 edges of absorption by as much, either way."}, "notes": ["Coordinates of k are in the reciprocal axes of the conventional cell."], "values": {"band_gap_eV": 4.6, "gap_type": "direct", "valence_top_at": "zone-boundary point k = (0, 0.5, 0)", "conduction_bottom_at": "zone-boundary point k = (0, 0.5, 0)", "least_direct_gap_eV": 4.6, "band_gap_with_spin_orbit_eV": 4.6}, "structure": {"cell": {"a": 14.88, "b": 7.783, "c": 9.088}, "sites": [["Cs", "4a", 0.0396, 0.0737, 0], ["Cs", "4a", 0.1555, 0.4274, 0.4021], ["N", "4a", 0.0616, 0.6581, 0.9045], ["N", "4a", 0.089, 0.5894, 0.774], ["N", "4a", 0.1089, 0.604, 0.0256], ["N", "4a", 0.1993, 0.0715, 0.6844], ["N", "4a", 0.199, 0.9392, 0.3413], ["N", "4a", 0.2138, 0.9566, 0.7959], ["O", "4a", 0.0327, 0.609, 0.6741], ["O", "4a", 0.1022, 0.7022, 0.1317], ["O", "4a", 0.1184, 0.1093, 0.671], ["O", "4a", 0.1377, 0.0394, 0.309], ["O", "4a", 0.1475, 0.4643, 0.0322], ["O", "4a", 0.1631, 0.525, 0.7527], ["O", "4a", 0.1883, 0.8188, 0.4278], ["O", "4a", 0.2428, 0.1269, 0.1005]], "relaxed_in": "r²SCAN", "starting_structure": "a measured one from the Crystallography Open Database"}, "ground_state": {"method": "r²SCAN", "program": "dft", "energy_above_hull_meV_per_atom": 248, "band_gap_eV": 3.39, "magnetic_order": "none"}, "notes_on_the_results": {"notes": ["Spin–orbit coupling doesn't change the gap in r²SCAN on this structure, and so is taken not to change HSE06's."]}, "run_times": {"this_property": ["HSE06 single point with band energies (64 atoms, 4 k-points, bands at 6 k-points): 57 s on 32 vCPUs (AMD EPYC).", "r²SCAN+SOC single point with band energies (64 atoms, 12 k-points, with a search for the band edges over many further k-points): 7.2 min on 16 vCPUs (AMD EPYC).", "Together these used 2.4 vCPU-hours.", "Of these, the runs added for a study of the band edges with spin–orbit coupling (methods run: r²SCAN+SOC) used 1.9 vCPU-hours.", "A calculation may also rest on runs that weren't added for it."]}}